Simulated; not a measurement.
{"material": "amorphous Ti₀.₉Ta₀.₁O₂.₀₅ on 3C-SiC", "family": "amorphous insulators on silicon, germanium and other cubic channels", "design": {"channel": "3C-SiC", "host": "Ti", "guest": "Ta", "share": 0.1, "nitrogen": 0}, "what": "band alignment of amorphous Ti₀.₉Ta₀.₁O₂.₀₅ and 3C-SiC(001), as the mean of 10 stacks", "method": "A stack is periodic, with two abrupt interfaces on 3C-SiC(001), and has no native oxide, interlayer, hydrogen or fixed charge. Both of the channel's faces end in Si. The insulator has just enough extra anions to take the electrons of the faces' cut bonds. The insulator was melted and quenched between the faces by the learned potential PET-MAD, with every mass set to 25 u, under restraints that keep the channel whole, its back bonds free of anions, the anions apart and the film unpolarised. Then r²SCAN relaxed it for up to about eight steps at one k-point, with the channel's inner planes held, and lined up the two sides by the potentials at their atoms. The insulator's edges are medians over 6 cells of the glass alone, which PET-MAD quenched and r²SCAN relaxed. They are from PBE0 with 1/ε∞ of exact exchange, in one snapshot of PET-MAD's zero-point and 300 K vibrations. The channel's edges are HSE06's at r²SCAN's lattice, with the valence edge raised as spin–orbit coupling raises r²SCAN's. The code is our DFT code, but for the channel's lattice and spin–orbit shift and the glass's ε∞, which are VASP's. The optical permittivity is from r²SCAN in VASP.", "check_against_measurements": {"summary": "This method failed its check, against internal photoemission from one group on 12 channels and photoemission from seven groups on silicon. Between channels, a change in the insulator's conduction edge over the channel's valence edge was 0.68 eV off (root mean square), where 0.5 was allowed and predicting no change gives 0.70. A change of insulator was 0.69 eV off for electrons, against 0.64, and 0.87 for holes, against 0.92. Without silica, both were about twice as far off as predicting no change. Against internal photoemission, the conduction edges of insulators other than silica lay 0.5 eV too low on silicon, on average, and 0.5 eV too high on germanium. Barriers for holes were 0.7 eV too high on average, and Al₂O₃'s and HfO₂'s on silicon 0.9 to 2.3 eV too high. Nine of the alloy channels weren't compared, SiGe among them. The channel's gap, which the barrier for electrons subtracts, is unchecked, as are the density, the permittivity and the bonds.", "properties": {}}, "caveats": ["The potential feels no long-range field, and it sets where the ions near the interface end up, and so the interface's dipole. Melting eight pairs again in r²SCAN moved their mean barriers by up to 0.7 eV, and the standard errors leave that out.", "A stack has a gap if r²SCAN gives it over 0.3 eV at its one k-point. The others are averaged in, and the mean is unsound if they are the majority.", "By our own rule, a cell is partly crystallised if its cations' strongest Bragg peak is over half a perfect crystal's. Glassy ones have 0.15 to 0.4 of it, and some lie between.", "The hybrid's gaps of these glasses can miss those of real films by about 2 eV either way. Silica's is 9.9 eV against a measured 8.9 (Afanas'ev and Stesmans, 2000)."], "percent_of_stacks_with_a_gap": 100.0, "channel_gap_ev": 2.221, "values": {"electron_barrier_ev": 0.853, "hole_barrier_ev": 1.579, "insulator_gap_ev": 4.653}, "standard_errors_of_sampling": {"electron_barrier_ev": 0.101, "hole_barrier_ev": 0.105, "insulator_gap_ev": 0.098}, "standard_deviation_between_stacks_ev": 0.278, "with_the_glass_edges_from": {"r2scan": {"electron_barrier_ev": 0.234, "hole_barrier_ev": 0.884}, "hse06": {"electron_barrier_ev": 0.764, "hole_barrier_ev": 1.525}, "dielectric_dependent_pbe0_at_rest": {"electron_barrier_ev": 0.975, "hole_barrier_ev": 1.677}}, "partly_crystallised_but_counted_with_the_rest": {"stacks": "0 of 10", "cells_of_the_glass": "0 of 6"}, "definitions": "The barrier for holes is the channel's valence edge less the insulator's, and that for electrons is the insulator's conduction edge less the channel's. By our own rule, the glass's valence edge passes over one filled level for every 20 anions, which in oxides usually puts it 0.2 to 0.7 eV under the highest, and with nitrogen can put it further. Its conduction edge passes over up to as many empty levels that are spread over fewer than ten atoms.", "run_times": ["r²SCAN and HSE06 on the channel's crystal in our DFT code (8 atoms): 9 s on 16 vCPUs (AMD EPYC).", "melt, quench and vibrations of the glass with PET-MAD, 6 runs (107 atoms): 2,342 to 2,543 s each on 4 vCPUs (AMD EPYC).", "r²SCAN relaxation of the glass in our DFT code, 6 runs (107 atoms): 296 to 766 s each on 16 vCPUs (AMD EPYC).", "levels of the glass in our DFT code, once with HSE06 and twice with dielectric-dependent PBE0, 6 runs (107 atoms): 340 to 568 s each on 16 vCPUs (AMD EPYC, Intel Xeon).", "melt and quench of the insulator on the channel with PET-MAD, 10 runs (223 atoms): 997 to 1,566 s each on 16 vCPUs (AMD EPYC).", "r²SCAN relaxation of the stack in our DFT code, 10 runs (223 atoms): 103 to 245 s each on 16 vCPUs (AMD EPYC, Intel Xeon)."]}